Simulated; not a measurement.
{"formula": "NiZn3", "space_group": "Pm-3m", "property": "optical response and colour of a metal", "method": {"name": "r²SCAN", "program": "dft", "known_error": "In our tests on 21 metals, its reflectance near 633 nm missed the measured one by 4 percentage points in the median, but by 19 to 28 in copper, TiN and AuAl₂, and in an earlier test by 38 in VN."}, "notes": ["The spectrum is that of independent particles, without local fields or spin–orbit coupling. The free electrons' damping isn't calculated, but taken as 0.1 eV. The transitions between bands are smeared by 0.1 eV, and their lifetimes, which would smooth peaks and dips, are left out.", "A reflectance is a flat surface's at normal incidence, and the colour is that of its mirror reflection in daylight. They and ε are means over polarisations. The film is free-standing and has that mean ε, and the sunlight is AM1.5G. The sphere is far smaller than the wavelength, and a value for a range is a mean over photon energy. The dip is the lowest clear local minimum from 390 to 750 nm, and its place is only rough.", "The lowest plasmon is taken as the first energy at which ε₁ rises through zero with an ε₂ under 2, or under 5 if that zero is sharp. The strongest peak of energy loss can lie far higher. Over 8 eV ε₁ often grazes zero, so the plasmon can be many eV wide, and another zero could have counted. Its energy hasn't been tested against measurement."], "structure": {"cell": {"a": 3.69}, "sites": [["Ni", "1a", 0, 0, 0], ["Zn", "3c", 0, 0.5, 0.5]], "relaxed_in": "r²SCAN", "starting_structure": "a calculated one from the Alexandria database"}, "values": {"unscreened_plasma_energy_of_free_electrons_eV": 8.2, "lowest_plasmon_eV": 13.66, "interband_onset_eV": null, "reflectance_percent": {"450 nm": 56, "550 nm": 47, "633 nm": 44, "650 nm": 42}, "permittivity_at_633_nm": {"ε1": 1.4, "ε2": 13}, "dip_in_reflectance": {"wavelength_nm": 670, "reflectance_percent": 41}, "interband_ε2": {"0.5 eV": 27, "0.75 eV": 6.8, "1 eV": 3.1, "1.25 eV": 2.7, "1.5 eV": 4.0, "2 eV": 13, "3 eV": 20, "5 eV": 8.0}, "colour_CIELAB": {"L*": 74, "a*": 3, "b*": -8, "C*": 9}, "sunlight_absorbed_by_an_opaque_piece_percent": 31, "daylight_through_a_10_nm_film_percent": 29, "absorption_of_a_small_sphere_in_water_um2_per_um3": {"400 to 700 nm": 14, "700 to 1350 nm": 6.6}, "mean_interband_ε2_from_800_to_2500_nm": 6.6}, "ground_state": {"method": "r²SCAN", "program": "dft", "energy_above_hull_meV_per_atom": 43, "magnetic_order": "none"}, "notes_on_the_results": {"notes": ["The mean ε₁ first rises through zero at 1.85 eV, but with an ε₂ of 9.4 that is too damped to count as a plasmon. The lowest zero that is sharp, or has little loss, is the plasmon at 13.66 eV.", "Up to 8 eV, the mean ε₂ of the transitions between bands has local peaks of 25 at 2.8 eV and 17 at 4.1 eV. It is already over 1 at 0.3 eV, the lowest energy that is looked at, so no onset is given. A clear window, in which it stays under 1 just above the plasmon, is looked for only where the plasmon lies under 5 eV.", "Between 0.5 and 5 eV, a small sphere of it in water absorbs with its most prominent peak at 3.68 eV, where its cross-section for each volume is 54 μm² per μm³ and ε is −2.7 + 7.2i. The sphere's plasmon needs ε₁ near −3.5 and a small ε₂.", "The remaining notes are on the crystal's structure and ground state.", "Another structure of this formula, one from the Materials Project in space group I4/mmm, lies 10 meV per atom below the crystal."]}, "run_times": {"this_property": ["r²SCAN single point with independent-particle optics (4 atoms, 1,372 k-points, 50 bands, k·p interpolation between the k-points): 27 s on 4 vCPUs (AMD EPYC)."]}}